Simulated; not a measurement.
{"formula": "SnVF4", "space_group": "C2/c", "property": "lattice thermal conductivity", "of": {"temperature_K": 300}, "method": {"name": "harmonic phonons by finite displacements in r²SCAN+U", "program": "Our DFT code for the forces and phonopy 4.13 for the interpolation, with our own scripts for the force constants and sums", "known_error": "In our tests of r²SCAN, 11 of 136 crystals with a measured structure had an imaginary mode, and in 7 crystals whose lowest mode was at 20i to 73i cm⁻¹, VASP's lay within 9 cm⁻¹ of it."}, "notes": ["Wavevectors q are in the reciprocal axes of the conventional cell. After ≡ comes the shortest equivalent one.", "The values leave out spin–orbit coupling.", "The remaining notes are on the crystal's structure and ground state.", "In our tests on five chlorides and bromides, the gap in r²SCAN with a U was up to 1.5 eV too narrow. We have tested no fluoride, whose gap may be several eV too narrow.", "r²SCAN+U can choose the wrong magnetic order, or give one to a crystal that really has none."], "caution": "Some of these results are doubtful; see the notes after them.", "values": {"conductivity_W_per_m_K": null}, "structure": {"cell": {"a": 7.306, "b": 11.229, "c": 5.229, "beta": 125.08}, "sites": [["Sn", "4e", 0, 0.1496, 0.25], ["V", "4e", 0, 0.5784, 0.25], ["F", "8f", 0.1511, 0.2871, 0.6437], ["F", "8f", 0.1977, 0.451, 0.2267]], "relaxed_in": "r²SCAN+U (U = 1 eV on V)", "starting_structure": "a calculated one from the Alexandria database"}, "ground_state": {"method": "r²SCAN+U", "program": "our DFT code", "energy_above_hull_meV_per_atom": 108, "magnetic_order": "antiferromagnetic"}, "notes_on_the_results": {"notes": ["No conductivity was calculated, since the Boltzmann equation needs every phonon to be real.", "There are imaginary modes at 4 of the 6 wavevectors that were calculated. The lowest calculated mode is 68i cm⁻¹ at the zone-boundary point q = (1, 0, 0) ≡ (0, 1, 0). It has 85% of its kinetic energy on Sn and 15% on F. Sn moves furthest. So the crystal would distort at 0 K, unless zero-point motion prevents it. Heat can make such a structure stable, which harmonic phonons can't show."]}, "run_times": {"this_property": ["Our DFT code, r²SCAN+U single point, 85 runs (spin-polarised): from 23 s (12 atoms, 192 k-points) to 2.2 min (24 atoms, 96 k-points) on 16 vCPUs (Intel Xeon), summing to 1.7 h.", "Our DFT code, PBEsol+U single point, 2 runs (12 atoms, spin-polarised): 15 s (60 k-points) and 59 s (224 k-points) on 4 vCPUs (Intel Xeon).", "Our DFT code, PBEsol+U relaxation (12 atoms, 60 k-points, spin-polarised, 7 steps): 13 s on 16 vCPUs (AMD EPYC).", "Our DFT code, PBEsol+U single point with band energies, 3 runs (12 atoms, 224 k-points, spin-polarised): from 15 s (bands at 44 k-points) to 19 s (bands at 120 k-points) on 16 vCPUs (AMD EPYC), summing to 50 s.", "Our DFT code, PBEsol+U DFPT permittivity and Born charges with their ground state (12 atoms, 150 k-points, further k-points of its own for the field's response, spin-polarised): 70 s on 16 vCPUs (Intel Xeon).", "phonopy, phonon spectrum and thermal properties from given force constants (12 atoms): 6 s on 4 vCPUs (AMD EPYC).", "phonopy, phonon density of states from given force constants (12 atoms): 4 s on 4 vCPUs (AMD EPYC).", "Together these used 28 vCPU-hours."]}}